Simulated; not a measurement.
{"formula": "AgV3O8", "space_group": "P2_1/m", "property": "refractive index and optical absorption", "method": {"name": "r²SCAN by independent particles, moved to HSE06's gap, without excitons, local fields, phonons or spin–orbit coupling", "program": "dft", "known_error": "In our tests on 54 crystals with direct gaps over 1.2 eV, it missed the refractive index measured below the gap by 3% on average, while Abbe numbers were about a quarter too high, and absorption near the edge was often only half the measured."}, "notes": ["The onsets share the error of HSE06's gap. In our tests on 25 oxides of early transition metals to which it gave 2 to 4 eV, HSE06 missed the measured gap, mostly an edge of absorption, by 0.4 eV on average, and was usually too wide.", "Coordinates of k are in the reciprocal axes of the conventional cell.", "The remaining notes are on the crystal's structure and ground state.", "r²SCAN puts Cu's and Ag's filled d levels too high, so such a compound's gap is typically 0.8 to 1.5 eV too narrow, and can close."], "caution": "Some of these results are doubtful; see the notes after them.", "values": {"refractive_index_at_long_wavelengths": 2.42, "electronic_permittivity": 5.85, "refractive_index_at_589_nm": 2.64, "refractive_index_at_589_nm_by_polarisation": {"nearly perpendicular to the bc plane": 2.45, "along b": 2.61, "at 6° from c": 2.84}, "birefringence_at_long_wavelengths": 0.276, "birefringence_at_589_nm": 0.387, "abbe_number": null, "onset_of_direct_absorption_at_1_per_μm_eV": 2.32, "onset_above_band_gap_eV": 0.25, "onset_of_direct_absorption_at_10_per_μm_eV": 3.35, "direct_absorption_at_589_nm_per_μm": 0, "efficiency_of_an_ideal_solar_cell_0.5_μm_thick_by_direct_absorption_percent": 14.7}, "structure": {"cell": {"a": 7.245, "b": 3.559, "c": 12.131, "beta": 107.24}, "sites": [["Ag", "2e", 0.1879, 0.25, 0.184], ["V", "2e", 0.6839, 0.25, 0.042], ["V", "2e", 0.7395, 0.25, 0.3078], ["V", "2e", 0.8819, 0.25, 0.5766], ["O", "2e", 0.0456, 0.25, 0.4293], ["O", "2e", 0.1772, 0.25, 0.6742], ["O", "2e", 0.3983, 0.25, 0.9592], ["O", "2e", 0.524, 0.25, 0.2218], ["O", "2e", 0.6914, 0.25, 0.4484], ["O", "2e", 0.7823, 0.25, 0.6794], ["O", "2e", 0.8024, 0.25, 0.9473], ["O", "2e", 0.855, 0.25, 0.1752]], "relaxed_in": "r²SCAN", "starting_structure": "a calculated one from the Materials Project"}, "ground_state": {"method": "r²SCAN", "program": "dft", "energy_above_hull_meV_per_atom": 0, "magnetic_order": "none"}, "notes_on_the_results": {"notes": ["Every transition is moved up by 1.13 eV, which makes the least direct gap 2.11 eV, as in HSE06. The band gap in HSE06 is 2.07 eV, and without phonons nothing is absorbed between the two.", "The transition across r²SCAN's least direct gap, at the zone-boundary point k = (0.5, 0, 0), is forbidden or nearly so: its Kane energy 2|p|²/m is under 0.01 eV. The first transition at that point whose mean Kane energy is 1 eV or more lies 1.55 eV higher.", "Some polarisation reaches 1 per μm at 2.22 eV, and at 2.89 eV all of them do, a spread of 0.67 eV. The first polarisation lies along b and the last at 32° from c, 90° apart.", "Up to 9 eV, the mean ε₂, smoothed, has 6 peaks, of which the lowest in energy and the most prominent are 0.90 at 2.5 eV, 6.4 at 4.2 eV, 6.3 at 4.8 eV and 6.9 at 5.7 eV.", "The mean index rises by 0.0686 from 656 to 486 nm, for an Abbe number of 23.9, which doesn't count, since the crystal absorbs at or near those wavelengths.", "Sunlight (AM1.5G) offers 13.0 mA/cm² above the band gap of 2.07 eV, of which a film 500 nm thick on a mirror, with no reflection at its front, absorbs 9.0. With only the radiative loss of a perfect absorber with that gap, a film's efficiency would be 14.7%. That is as uncertain as the absorption near the edge.", "The shift exceeds the gap that it corrects, so the strength of the absorption near the edge is uncertain."]}, "run_times": {"this_property": ["HSE06 single point with band energies (24 atoms, 70 k-points, bands at 10 k-points): 1.8 min on 16 vCPUs (AMD EPYC).", "r²SCAN single point with independent-particle optics, 2 runs (24 atoms, 120 k-points): 24 s (1 k-point for the optics, 61 empty bands) and 12 min (97 empty bands) on 16 vCPUs (AMD EPYC).", "Together these used 3.7 vCPU-hours."]}}